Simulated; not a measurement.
{"formula": "C22H23ClN2O3", "space_group": "P1", "property": "electric field gradients and quadrupole couplings", "method": {"name": "r²SCAN+rVV10", "program": "dft", "known_error": "In our tests on 74 crystals, 83 quadrupole couplings of various elements lay typically 10% from the measured ones, and within 25% four times in five, though small ones can be far off."}, "notes": ["The gradients are for atoms at rest. Vzz is the tensor's principal value of largest size. A coupling is the size of eQVzz/h, for the isotope's tabulated quadrupole moment Q (Stone, IAEA, INDC(NDS)-0833, 2021). A site's number counts its element's sites in the structure's order.", "Our tests had no ²H, and no ¹⁴N in a molecule. Where water or a CH₃, NH₃ or NH₄ group turns, a measured coupling is an average, and can be far smaller.", "The remaining notes are on the crystal's structure and ground state.", "In a crystal of molecules, the gap in r²SCAN+rVV10 was typically 35 to 45% narrower than by G₀W₀ in our tests."], "caution": "Some of these results are doubtful; see the notes after them.", "structure": {"cell": {"a": 6.562, "b": 7.832, "c": 9.121, "alpha": 95.09, "beta": 106.12, "gamma": 93.61}, "sites": [["C", "1a", 0, 0, 0], ["C", "1a", 0.0177, 0.5258, 0.1337], ["C", "1a", 0.1408, 0.2016, 0.2925], ["C", "1a", 0.2012, 0.2691, 0.1536], ["C", "1a", 0.2078, 0.0992, 0.0465], ["C", "1a", 0.2308, 0.9192, 0.4048], ["C", "1a", 0.2588, 0.6804, 0.8206], ["C", "1a", 0.2912, 0.3387, 0.5337], ["C", "1a", 0.3174, 0.0951, 0.3751], ["C", "1a", 0.3488, 0.4597, 0.6627], ["C", "1a", 0.3879, 0.9903, 0.1283], ["C", "1a", 0.4243, 0.3553, 0.2036], ["C", "1a", 0.4187, 0.2096, 0.5196], ["C", "1a", 0.4071, 0.8118, 0.4807], ["C", "1a", 0.4924, 0.0789, 0.292], ["C", "1a", 0.5542, 0.4557, 0.762], ["C", "1a", 0.5727, 0.2582, 0.2741], ["C", "1a", 0.6259, 0.2088, 0.6094], ["C", "1a", 0.664, 0.9819, 0.3945], ["C", "1a", 0.6931, 0.3375, 0.7333], ["C", "1a", 0.7322, 0.6964, 0.4713], ["C", "1a", 0.7676, 0.0883, 0.5551], ["H", "1a", -0.0155, 0.129, 0.2498], ["H", "1a", 0.1211, 0.7523, 0.8167], ["H", "1a", 0.1691, 0.5914, 0.2058], ["H", "1a", 0.1277, 0.9391, 0.4794], ["H", "1a", 0.1316, 0.8504, 0.2961], ["H", "1a", 0.2865, 0.6026, 0.9173], ["H", "1a", 0.3232, 0.8595, 0.1316], ["H", "1a", 0.3995, 0.7695, 0.8337], ["H", "1a", 0.3409, 0.6799, 0.4772], ["H", "1a", 0.4564, 0.4861, 0.1805], ["H", "1a", 0.474, 0.861, 0.6034], ["H", "1a", 0.5043, 0.9828, 0.0634], ["H", "1a", 0.6092, 0.5511, 0.8612], ["H", "1a", 0.6565, 0.5672, 0.4662], ["H", "1a", 0.7405, 0.303, 0.3178], ["H", "1a", 0.7894, 0.9634, 0.3383], ["H", "1a", 0.8258, -0.0013, 0.6395], ["H", "1a", 0.8541, 0.3467, 0.8088], ["H", "1a", 0.8526, 0.6897, 0.4095], ["H", "1a", 0.8139, 0.7385, 0.5932], ["H", "1a", 0.9102, 0.1657, 0.5507], ["H", "1a", 0.9082, 0.5136, 0.204], ["H", "1a", 0.9511, 0.6013, 0.0399], ["O", "1a", 0.0467, 0.3622, 0.0648], ["O", "1a", 0.1193, 0.338, 0.4059], ["O", "1a", 0.2058, 0.5724, 0.6793], ["N", "1a", 0.5719, 0.808, 0.4017], ["N", "1a", 0.8381, 0.9176, 0.9664], ["Cl", "1a", 0.2531, 0.1617, 0.8711]], "relaxed_in": "r²SCAN+rVV10", "starting_structure": "a measured one from the Crystallography Open Database"}, "values": {"sites": {"C1": {"Vzz_1e21_V_per_m2": -3.52, "asymmetry": 0.01}, "C2": {"Vzz_1e21_V_per_m2": 4.32, "asymmetry": 0.08}, "C3": {"Vzz_1e21_V_per_m2": 4.04, "asymmetry": 0.19}, "C4": {"Vzz_1e21_V_per_m2": 2.44, "asymmetry": 0.76}, "C5": {"Vzz_1e21_V_per_m2": 3.06, "asymmetry": 0.78}, "C6": {"Vzz_1e21_V_per_m2": 0.6, "asymmetry": 0.57}, "C7": {"Vzz_1e21_V_per_m2": 4.36, "asymmetry": 0.07}, "C8": {"Vzz_1e21_V_per_m2": -3.34, "asymmetry": 0.72}, "C9": {"Vzz_1e21_V_per_m2": 0.59, "asymmetry": 0.85}, "C10": {"Vzz_1e21_V_per_m2": -2.67, "asymmetry": 0.7}, "C11": {"Vzz_1e21_V_per_m2": 2.03, "asymmetry": 0.6}, "C12": {"Vzz_1e21_V_per_m2": -2.04, "asymmetry": 0.95}, "C13": {"Vzz_1e21_V_per_m2": 1.69, "asymmetry": 0.83}, "C14": {"Vzz_1e21_V_per_m2": 2.0, "asymmetry": 0.45}, "C15": {"Vzz_1e21_V_per_m2": -0.55, "asymmetry": 0.96}, "C16": {"Vzz_1e21_V_per_m2": 1.76, "asymmetry": 0.45}, "C17": {"Vzz_1e21_V_per_m2": 2.81, "asymmetry": 0.55}, "C18": {"Vzz_1e21_V_per_m2": 2.15, "asymmetry": 0.46}, "C19": {"Vzz_1e21_V_per_m2": 1.53, "asymmetry": 0.68}, "C20": {"Vzz_1e21_V_per_m2": 2.4, "asymmetry": 0.19}, "C21": {"Vzz_1e21_V_per_m2": 2.31, "asymmetry": 0.23}, "C22": {"Vzz_1e21_V_per_m2": 0.78, "asymmetry": 0.76}, "H1": {"Vzz_1e21_V_per_m2": 2.64, "asymmetry": 0.07, "isotope": "2H", "quadrupole_coupling_size_MHz": 0.183, "highest_NQR_line_MHz": 0.14}, "H2": {"Vzz_1e21_V_per_m2": 2.78, "asymmetry": 0.1, "isotope": "2H", "quadrupole_coupling_size_MHz": 0.192, "highest_NQR_line_MHz": 0.149}, "H3": {"Vzz_1e21_V_per_m2": 2.67, "asymmetry": 0.11, "isotope": "2H", "quadrupole_coupling_size_MHz": 0.185, "highest_NQR_line_MHz": 0.143}, "H4": {"Vzz_1e21_V_per_m2": 2.73, "asymmetry": 0.02, "isotope": "2H", "quadrupole_coupling_size_MHz": 0.189, "highest_NQR_line_MHz": 0.143}, "H5": {"Vzz_1e21_V_per_m2": 2.72, "asymmetry": 0.03, "isotope": "2H", "quadrupole_coupling_size_MHz": 0.188, "highest_NQR_line_MHz": 0.142}, "H6": {"Vzz_1e21_V_per_m2": 2.67, "asymmetry": 0.08, "isotope": "2H", "quadrupole_coupling_size_MHz": 0.185, "highest_NQR_line_MHz": 0.142}, "H7": {"Vzz_1e21_V_per_m2": 2.75, "asymmetry": 0.02, "isotope": "2H", "quadrupole_coupling_size_MHz": 0.19, "highest_NQR_line_MHz": 0.144}, "H8": {"Vzz_1e21_V_per_m2": 2.64, "asymmetry": 0.09, "isotope": "2H", "quadrupole_coupling_size_MHz": 0.182, "highest_NQR_line_MHz": 0.141}, "H9": {"Vzz_1e21_V_per_m2": 2.74, "asymmetry": 0.04, "isotope": "2H", "quadrupole_coupling_size_MHz": 0.189, "highest_NQR_line_MHz": 0.144}, "H10": {"Vzz_1e21_V_per_m2": 2.88, "asymmetry": 0.08, "isotope": "2H", "quadrupole_coupling_size_MHz": 0.199, "highest_NQR_line_MHz": 0.153}, "H11": {"Vzz_1e21_V_per_m2": 2.52, "asymmetry": 0.05, "isotope": "2H", "quadrupole_coupling_size_MHz": 0.174, "highest_NQR_line_MHz": 0.133}, "H12": {"Vzz_1e21_V_per_m2": 2.67, "asymmetry": 0.04, "isotope": "2H", "quadrupole_coupling_size_MHz": 0.185, "highest_NQR_line_MHz": 0.14}, "H13": {"Vzz_1e21_V_per_m2": 2.93, "asymmetry": 0.1, "isotope": "2H", "quadrupole_coupling_size_MHz": 0.202, "highest_NQR_line_MHz": 0.157}, "H14": {"Vzz_1e21_V_per_m2": 2.75, "asymmetry": 0.06, "isotope": "2H", "quadrupole_coupling_size_MHz": 0.19, "highest_NQR_line_MHz": 0.145}, "H15": {"Vzz_1e21_V_per_m2": 2.8, "asymmetry": 0.06, "isotope": "2H", "quadrupole_coupling_size_MHz": 0.193, "highest_NQR_line_MHz": 0.148}, "H16": {"Vzz_1e21_V_per_m2": 2.69, "asymmetry": 0.04, "isotope": "2H", "quadrupole_coupling_size_MHz": 0.186, "highest_NQR_line_MHz": 0.141}, "H17": {"Vzz_1e21_V_per_m2": 2.74, "asymmetry": 0.03, "isotope": "2H", "quadrupole_coupling_size_MHz": 0.189, "highest_NQR_line_MHz": 0.143}, "H18": {"Vzz_1e21_V_per_m2": 2.84, "asymmetry": 0.09, "isotope": "2H", "quadrupole_coupling_size_MHz": 0.196, "highest_NQR_line_MHz": 0.151}, "H19": {"Vzz_1e21_V_per_m2": 2.8, "asymmetry": 0.05, "isotope": "2H", "quadrupole_coupling_size_MHz": 0.193, "highest_NQR_line_MHz": 0.147}, "H20": {"Vzz_1e21_V_per_m2": 2.64, "asymmetry": 0.06, "isotope": "2H", "quadrupole_coupling_size_MHz": 0.182, "highest_NQR_line_MHz": 0.14}, "H21": {"Vzz_1e21_V_per_m2": 2.72, "asymmetry": 0.04, "isotope": "2H", "quadrupole_coupling_size_MHz": 0.188, "highest_NQR_line_MHz": 0.143}, "H22": {"Vzz_1e21_V_per_m2": 2.73, "asymmetry": 0.1, "isotope": "2H", "quadrupole_coupling_size_MHz": 0.188, "highest_NQR_line_MHz": 0.146}, "H23": {"Vzz_1e21_V_per_m2": 2.73, "asymmetry": 0.08, "isotope": "2H", "quadrupole_coupling_size_MHz": 0.189, "highest_NQR_line_MHz": 0.145}, "O1": {"Vzz_1e21_V_per_m2": 19.2, "asymmetry": 0.98, "isotope": "17O", "quadrupole_coupling_size_MHz": 11.9, "highest_NQR_line_MHz": 3.14}, "O2": {"Vzz_1e21_V_per_m2": 17.7, "asymmetry": 0.84, "isotope": "17O", "quadrupole_coupling_size_MHz": 10.9, "highest_NQR_line_MHz": 2.97}, "O3": {"Vzz_1e21_V_per_m2": 17.7, "asymmetry": 0.76, "isotope": "17O", "quadrupole_coupling_size_MHz": 10.9, "highest_NQR_line_MHz": 3.01}, "N1": {"Vzz_1e21_V_per_m2": -11.3, "asymmetry": 0.04, "isotope": "14N", "quadrupole_coupling_size_MHz": 5.57, "highest_NQR_line_MHz": 4.24}, "N2": {"Vzz_1e21_V_per_m2": -8.15, "asymmetry": 0.09, "isotope": "14N", "quadrupole_coupling_size_MHz": 4.03, "highest_NQR_line_MHz": 3.11}, "Cl": {"Vzz_1e21_V_per_m2": 39.7, "asymmetry": 0.06, "Vzz_axis": "towards a neighbouring C", "isotope": "35Cl", "quadrupole_coupling_size_MHz": 78.5, "highest_NQR_line_MHz": 39.3}}}, "ground_state": {"method": "r²SCAN+rVV10", "program": "dft", "energy_above_hull_meV_per_atom": 267, "magnetic_order": "none"}, "notes_on_the_results": {"notes": ["By Löwdin's projections, Cl's p orbital along the axis of Vzz holds 1.23 electrons, and the two across it 1.95 each on average. These counts move charge from anions to cations, so they compare only between sites with like neighbours, and to about 0.03 electron. In our tests such counts followed large changes of a gradient, but not always those of about 10%.", "Where the asymmetry is near 1, Vzz's sign and axis say little.", "The remaining notes are on the crystal's structure and ground state.", "Its volume ends 7% smaller than in the measured structure from which it began. The calculation leaves out thermal and zero-point expansion."]}, "run_times": {"this_property": ["r²SCAN+rVV10 single point with electric field gradients (51 atoms, 96 k-points): 30 s on 16 vCPUs (AMD EPYC).", "r²SCAN+rVV10 single point (51 atoms, 96 k-points): 47 s on 16 vCPUs (AMD EPYC).", "Together these used 21 vCPU-minutes."]}}